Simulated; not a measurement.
{"formula": "Ag3Ga2AlSe6", "space_group": "I-4", "property": "lattice thermal conductivity", "of": {"temperature_K": 600}, "method": {"name": "the phonons' Boltzmann equation with three-phonon, four-phonon and isotope scattering, and wave-like tunnelling between branches, on forces from r²SCAN", "program": "The DFT code, phono3py 4.13 and FourPhonon 1.3, with our own scripts for the force constants", "known_error": "In our tests near 300 K, some in PBEsol, crystals that were too anharmonic for this method or had imaginary modes came out at 0.3 to 4 times the measured value."}, "notes": ["Ga and Al are ordered here on sites with like surroundings, over which a real sample may mix them at random. The conductivity is the ordered model's. Scattering by disorder is left out, so the disordered alloy's may be several times lower, above all where it mixes unlike masses.", "An element's sites are numbered in the order in which the structure lists them.", "Wavevectors q are in the reciprocal axes of the conventional cell.", "The remaining notes are on the crystal's structure and ground state.", "r²SCAN puts Cu's and Ag's filled d levels too high, so such a compound's gap is typically 0.6 to 1.1 eV too narrow, and can close."], "caution": "Some of these results are doubtful; see the notes after them.", "structure": {"cell": {"a": 6.013, "c": 32.902}, "sites": [["Ag", "2a", 0, 0, 0], ["Ag", "2c", 0, 0.5, 0.25], ["Ag", "4e", 0, 0, 0.3341], ["Ag", "4f", 0, 0.5, 0.5832], ["Ga", "2b", 0, 0, 0.5], ["Ga", "2d", 0, 0.5, 0.75], ["Ga", "4e", 0, 0, 0.1667], ["Al", "4f", 0, 0.5, 0.0832], ["Se", "8g", 0.2147, 0.2506, 0.1244], ["Se", "8g", 0.2151, 0.251, 0.4581], ["Se", "8g", 0.2182, 0.2505, 0.7918]], "relaxed_in": "r²SCAN", "starting_structure": "a guess, made by putting other elements into another crystal's structure, and relaxing or resizing it with learned potentials"}, "values": {"conductivity_W_per_m_K": null}, "ground_state": {"method": "r²SCAN", "program": "dft", "energy_above_hull_meV_per_atom": 0, "magnetic_order": "none"}, "notes_on_the_results": {"notes": ["The conductivity isn't settled, since in displacements as large as thermal motion's at 600 K the cubic forces are 30.2% of the harmonic ones, and we trust force constants of the lattice at rest only up to 30%. The fitted force constants give no imaginary phonon.", "Its phonons' widths are on average 11.9% of their frequencies, where we trust this perturbation theory only up to 8%. Without four-phonon scattering, whose calculated rates are unsure once they are so high, the mean width would be 7.6%. The solution itself came to 0.42 W/(m K), as a mean over directions. That and the figures below may be far off, and count as no values. In our tests, crystals that were too anharmonic mostly came out at 0.4 to 0.9 times their measured conductivities, but CuI at 4 times. The force constants were fitted to the forces in 70 randomly displaced supercells, with Born charges found by perturbation theory with r²SCAN.", "By direction, the solution came to 0.42 W/(m K) in the plane of a and b, and 0.40 along c.", "The heat capacity is 1.65 MJ/(m³ K). In displacements as large as classical thermal motion's, the cubic forces are 30% of the harmonic ones. The strongest bonds set that figure, which says little of a loosely held atom. Over all the modes, most of which carry little heat, the phonons' widths are on average 11.9% of their frequencies, and would be 7.6% without four-phonon scattering. Four-phonon collisions make 41% of the scattering of those that carry the heat.", "Half of the heat is carried by phonons below 27 cm⁻¹, and nine tenths below 100, in a spectrum that reaches 364 and whose widest gap runs from 259 to 337. Half is carried by free paths of over 4.1 nm, in modes that hold 0.53% of the heat capacity. Half is carried by phonons that are faster than 1.5 km/s, and half by those that live longer than 2.3 ps. These medians follow whichever modes still carry the heat, so more scattering can raise them.", "By frequency, in steps of 20 cm⁻¹ from zero, the shares of the heat are 42, 25, 14, 4, 6, 3, 2 and 2%, with 4% above 160. By branch, counted from the lowest at each wavevector, the first 6 carry 19, 19, 12, 1, 2 and 1%, and the other 66 together 45%.", "These are the 8 modes with the largest shares of the heat on this mesh of 294 wavevectors, each with its number of equivalent wavevectors, its frequency, speed and lifetime, and their joint share: branch 3 at q = (0, 0, 1/3), ×2, 12 cm⁻¹, 3.5 km/s, 52 ps, 9.9%; branch 2 at q = (1/7, 0, 0), ×4, 16 cm⁻¹, 1.9 km/s, 20 ps, 8.0%; branch 1 at q = (1/7, 0, 1/3), ×8, 14 cm⁻¹, 1.7 km/s, 10 ps, 5.2%; branch 2 at q = (1/7, 0, 1/3), ×8, 18 cm⁻¹, 1.8 km/s, 8.1 ps, 4.8%; branch 1 at q = (1/7, 0, 2/3), ×8, 14 cm⁻¹, 1.3 km/s, 16 ps, 3.4%; branch 1 at q = (1/7, 1/7, 1/3), ×8, 18 cm⁻¹, 1.4 km/s, 8.8 ps, 2.5%; branch 8 at q = (1/7, 0, 0), ×4, 30 cm⁻¹, 3.3 km/s, 1.9 ps, 2.3%; branch 1 at q = (1/7, 0, 0), ×4, 14 cm⁻¹, 1.6 km/s, 6.8 ps, 1.9%. The modes nearest Γ also stand for the longer waves that the mesh misses, so their shares, and those of the lowest frequencies, depend on the mesh. The four-phonon rates are sampled at random, so the lifetime and share of a mode that is scattered mostly that way can be far off.", "It would be 46% higher without four-phonon scattering, the same with one isotope of each element, and the same by relaxation times, which treat every collision as resisting the flow. Tunnelling between modes gives 50% of it, or 0.21 W/(m K), which is left out of the shares of the heat above. Our own correction for the longest sound waves, which phono3py's mesh samples poorly, gives 3% of the conductivity. In grains of 100 nm, whose walls scatter every phonon, it is 0.39 W/(m K), or 93% as much. That includes 0.21 W/(m K) of tunnelling, which was calculated again with the walls' scattering added to the modes' widths. Of the heat in those grains, tunnelling aside, half is carried below 31 cm⁻¹ and nine tenths below 104, and the lowest three branches carry 44%. With tunnelling, the conductivity within such a grain is 0.40 W/(m K) along a, 0.40 along b and 0.37 along c. Tunnelling isn't calculated again for the mean values without four-phonon scattering and with one isotope of each element, but is held at 0.21 W/(m K).", "By the fitted force constants, the lowest optical mode at Γ is 23 cm⁻¹, moving the atoms mostly perpendicular to c, with 66% of its kinetic energy on Ag (31% on Ag3 and 17% on Ag4) and 32% on Se (18% on Se3 and 12% on Se1); and the lowest mode of the waves that double the cell, at the zone-boundary point q = (0, 0, 1), is 15 cm⁻¹, moving the atoms mostly perpendicular to c, with 48% of its kinetic energy on Ag (23% on Ag3 and 15% on Ag4) and 41% on Se (20% on Se3 and 11% on Se2). Under 40 cm⁻¹ the fit can be off by tens of cm⁻¹, and can hide a weak instability. A mode can be low because its atoms are heavy, so these shares needn't show which atom is held most loosely.", "At 600 K its phonons are strongly damped. Heat then also shifts their frequencies, which is left out, and can change the value by a third or more. This cell is nearly made up of copies of a smaller one, whose branches it folds together, so tunnelling's share isn't settled. In our test, on structures that a learned potential relaxed and with its forces, practically pure MgO, Si and AlN in cells of 16 to 64 atoms got 11 to 25% less conductivity than in their own cells, and up to 22% of it counted as tunnelling, against under 1%.", "A separate calculation of its harmonic spectrum, by frozen waves, found no imaginary mode at its own wavevectors."]}, "run_times": {"this_property": ["Drawing of randomly displaced supercells: 3 s on 4 vCPUs (AMD EPYC).", "r²SCAN single point, 74 runs: from 15 s (72 atoms, 3 k-points) to 78 s (120 atoms, 8 k-points) on 16 vCPUs, summing to 42 min.", "r²SCAN DFPT permittivity and Born charges with their ground state (24 atoms, 49 k-points, further k-points of its own for the field's response): 2.6 min on 16 vCPUs (AMD EPYC).", "phono3py and FourPhonon, phonon Boltzmann transport with three-phonon scattering and randomly sampled four-phonon processes, after a fit of force constants to given forces (24 atoms, 294 three-phonon q-points): 7.2 min on 16 vCPUs (AMD EPYC).", "Together these used 14 vCPU-hours."]}}